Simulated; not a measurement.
{"formula": "LaSe", "space_group": "Fm-3m", "property": "relaxed structure and ground state", "method": {"name": "MS2", "program": "VASP 6.6.1", "in_general": "The crystal is relaxed with density functional theory in VASP, a plane-wave PAW code, using MS2, a meta-GGA functional, with spin. DFT starts from a learned potential's guess (PET-MAD or PET-OMat) where that lies near the starting structure, and from the starting structure too where the guess goes far. A few collinear magnetic orders are tried wherever a moment survives, and the relaxation keeps the starting symmetry unless such an order lowers it. All this is at 0 K, for perfectly ordered crystals, without zero-point energy, spin–orbit coupling, a Hubbard U or long-range dispersion forces. VASP gives the energies, forces and stresses, and our own optimiser moves the atoms and the cell, with the stress corrected for the finite cutoff. In our tests, runs on one structure settled in states up to 0.17 eV per atom apart, and volumes were up to 8% too small."}, "values": {"volume_Å3_per_atom": 27.82, "density_g_per_cm3": 6.5, "formation_energy_eV_per_atom": -2.092, "band_gap_eV": 0.0, "magnetic_order": "none"}, "structure": {"cell": {"a": 6.06}, "sites": [["La", "4a", 0, 0, 0], ["Se", "4b", 0.5, 0.5, 0.5]], "relaxed_in": "MS2", "starting_structure": "a measured one from the Crystallography Open Database", "before_relaxation": {"space_group": "Fm-3m", "cell": {"a": 6.044}, "sites": [["La", "4a", 0, 0, 0], ["Se", "4b", 0.5, 0.5, 0.5]]}}, "measured": ["Measured at an unlisted temperature: a = 6.044 Å (Inorganic Materials (USSR) 5, 217, 1969; COD 1539378). The relaxed volume is 0.8% larger."], "notes_on_the_results": {"notes": ["Relaxed LaSe: space group Fm-3m, 2 atoms in the primitive cell, 27.82 Å³ per atom, 6.50 g/cm³", "Neighbours: La has 6 Se at 3.03 Å [LaSe₆ octahedron]. Se has 6 La at 3.03 Å.", "Formation energy: −2.092 eV per atom, from double hcp La (space group P6_3/mmc) and trigonal Se (space group P3_121).", "Magnetism: no moments. No lower state came from starting with parallel spins. The first, coarse run had moments, which died in the relaxation.", "Band gap (MS2): none, so it is a metal. The density of states at the Fermi level, averaged over about 0.1 eV, is 0.60 per eV per atom."]}, "run_times": {"this_calculation": ["VASP, MS2 single point, 3 runs (2 atoms, light settings): from 17 s (9×9×9 k-mesh) to 38 s (9×9×9 k-mesh, spin-polarised) on 4 vCPUs, summing to 74 s.", "The learned potential PET-OMat, finite-difference Hessian to precondition DFT's relaxation, 3 runs (2 atoms): 6 to 11 s each on 4 vCPUs, summing to 25 s.", "VASP, MS2 relaxation, 3 runs (2 atoms): from 81 s (2,000 k-points, 3 steps) to 2.1 min (1,024 k-points, spin-polarised, 2 steps) on 4 vCPUs (AMD EPYC), summing to 5.2 min.", "VASP, MS2 single point with band energies (2 atoms, 9×9×9 k-mesh, bands at 72 k-points): 51 s on 4 vCPUs (AMD EPYC).", "Together these used 31 vCPU-minutes."]}}